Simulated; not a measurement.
{"formula": "Pt6GaSn", "space_group": "P4/mmm", "property": "plasma frequency and Fermi velocity", "method": {"name": "r²SCAN", "program": "The DFT code and BoltzTraP2 26.3.1", "known_error": "In our tests on 28 metals, its plasma frequencies missed the measured ones by 13% in the median and were mostly too high, most of all in the magnets Fe and FeSn, at 1.7 and 2.6 times the measured."}, "notes": ["BoltzTraP2 interpolated the bands from 165 irreducible k-points. The sums over the Fermi surface are at 300 K, without spin–orbit coupling. The plasma frequency is Drude's, unscreened. All electrons are taken to have one mean free path λ, which isn't calculated. Correlations that make electrons heavier are left out."], "caution": "The crystal's structure or ground state is in some doubt; see the notes after the results.", "values": {"plasma_frequency_eV": 2.71, "rms_fermi_velocity_1e5_m_per_s": 3.01, "resistivity_times_mean_free_path_1e-16_ohm_m2": 21.8, "lowest_plasma_frequency_eV": 2.63, "highest_plasma_frequency_eV": 2.74, "resistivity_times_mean_free_path_along_best_axis_1e-16_ohm_m2": 21.2, "resistivity_times_mean_free_path_along_worst_axis_1e-16_ohm_m2": 23.1}, "structure": {"cell": {"a": 3.969, "c": 7.929}, "sites": [["Pt", "1a", 0, 0, 0], ["Pt", "1b", 0, 0, 0.5], ["Pt", "4i", 0, 0.5, 0.2411], ["Ga", "1c", 0.5, 0.5, 0], ["Sn", "1d", 0.5, 0.5, 0.5]], "relaxed_in": "r²SCAN", "starting_structure": "a calculated one from the Alexandria database"}, "ground_state": {"method": "r²SCAN", "program": "dft", "energy_above_hull_meV_per_atom": 3, "magnetic_order": "none"}, "notes_on_the_results": {"notes": ["The plasma frequency is 2.74 eV in the ab plane and 2.63 along c, with a root mean square of 2.71. On their own k-mesh, these sums have 0.48 states per eV and atom at the Fermi level.", "The resistivity times λ is 21.2 × 10⁻¹⁶ Ω m² in the ab plane and 23.1 along c, with a harmonic mean of 21.8.", "The remaining notes are on the crystal's structure and ground state.", "Learned potentials relaxed some other structures of this formula and put them higher, and DFT didn't calculate them, so one may still be lower."]}, "run_times": {"this_property": ["r²SCAN single point with band energies, 2 runs (8 atoms, 384 k-points): 17 s (bands at 72 k-points) and 20 s (bands at 165 k-points) on 4 vCPUs (AMD EPYC).", "r²SCAN single point with band energies (8 atoms, 384 k-points, bands at 320 k-points): 12 s on 16 vCPUs (AMD EPYC).", "BoltzTraP2, band interpolation and Boltzmann transport, 2 runs (8 atoms, 6 bands): 3 s (72 irreducible k-points) and 3 s (165 irreducible k-points) on 4 vCPUs (AMD EPYC).", "Together these used 6.1 vCPU-minutes."]}}